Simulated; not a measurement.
{"formula": "KFeBr3", "space_group": "Pnma", "property": "effective masses", "method": {"name": "r²SCAN+U+rVV10 without spin–orbit coupling or phonons, as the bare bands' conductivity masses, averaged over each edge's carriers at 300 K", "program": "The DFT code and BoltzTraP2 26.3.1"}, "notes": ["A carrier's mass is the harmonic mean over directions.", "The distance to the next band is the least at one k-point, among the states within 0.1 eV of the edge.", "The moments are held in their order, which a real crystal may have lost at 300 K. Another order, even of nearly the same energy, can halve or double a heavy mass.", "Values are capped at 50 mₑ. A heavier mass is only rough, and the interpolation's noise can make it far too light.", "These masses can depend strongly on the U, and with the same U two codes differed by a quarter in one of our tests. Real carriers in such a crystal may hop as small polarons, which are left out.", "Coordinates of k are in the reciprocal axes of the conventional cell.", "The remaining notes are on the crystal's structure and ground state.", "In our tests on five chlorides and bromides, the gap in r²SCAN with a U was up to 1.5 eV too narrow.", "r²SCAN+U+rVV10 can choose the wrong magnetic order, or give one to a crystal that really has none."], "caution": "Some of these results are doubtful; see the notes after them.", "values": {"electron_mass_mₑ": 26, "electron_masses_by_direction_mₑ": {"along b": 10, "along a": "over 50", "along c": "over 50"}, "electron_density_of_states_mass_mₑ": 15, "effective_density_of_conduction_states_at_300_K_per_cm3": 1.5e+21, "conduction_bottom_at": "zone-boundary point k = (0.5, 0.5, 0.5)", "distance_to_the_next_conduction_band_of_its_spin_eV": 0.0, "hole_mass_mₑ": 3.6, "hole_masses_by_direction_mₑ": {"along b": 1.7, "along a": 4.4, "along c": "over 50"}, "hole_density_of_states_mass_mₑ": 5.6, "effective_density_of_valence_states_at_300_K_per_cm3": 3.3e+20, "valence_top_at": "near k = (0.5, 0.21, 0.42)", "distance_to_the_next_valence_band_of_its_spin_eV": 0.03}, "structure": {"cell": {"a": 9.162, "b": 4.026, "c": 14.761}, "sites": [["K", "4c", 0.0624, 0.25, 0.1727], ["Fe", "4c", 0.3367, 0.25, 0.9472], ["Br", "4c", 0.222, 0.25, 0.792], ["Br", "4c", 0.3277, 0.25, 0.5071], ["Br", "4c", 0.4765, 0.25, 0.102]], "relaxed_in": "r²SCAN+U+rVV10 (U = 2.5 eV on Fe)", "starting_structure": "a calculated one from the Materials Project"}, "ground_state": {"method": "r²SCAN+U+rVV10", "program": "dft", "energy_above_hull_meV_per_atom": 0, "magnetic_order": "antiferromagnetic"}, "notes_on_the_results": {"notes": ["Electrons, whose edge lies at the zone-boundary point k = (0.5, 0.5, 0.5): 10.5 mₑ along b, 56 along a and 540 along c, with a harmonic mean of 26.2. Their density-of-states mass, with all bands and valleys, is 15.2 mₑ. Two bands of one spin meet at the edge.", "Holes, whose edge lies at a point near k = (0.5, 0.21, 0.42): 1.66 mₑ along b, 4.43 along a and 200 along c, with a harmonic mean of 3.60. Their density-of-states mass, with all bands and valleys, is 5.57 mₑ. At the edge's own wavevector, the next band of its spin lies 0.18 eV lower. Among the states within 0.1 eV of the edge, that vertical distance falls to about 0.03 eV.", "HSE06 puts the conduction bottom at zone-boundary point k = (0, 0.5, 0), so the electrons' masses may differ from these."], "on_the_method": {"known_error": "We have no test on magnets or on bands as narrow as its electrons' and holes', whose masses depend strongly on the functional and the U, and whose real carriers often hop as small polarons."}}, "run_times": {"this_property": ["r²SCAN+U+rVV10 single point with band energies, 6 runs (20 atoms, 72 k-points, spin-polarised): from 13 s (bands at 1 k-point) to 1.9 min (bands at 320 k-points) on 16 vCPUs (AMD EPYC), summing to 7.1 min.", "BoltzTraP2, band interpolation and Boltzmann transport (20 atoms, 28 bands, 486 irreducible k-points): 7 s on 4 vCPUs (AMD EPYC).", "Together these used 1.9 vCPU-hours."]}}